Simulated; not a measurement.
{"formula": "TiVS3", "space_group": "R-3", "property": "relaxed structure and formation energy", "method": {"name": "r²SCAN", "program": "dft", "known_error": "On compounds other than oxides and halides in our tests, it missed measured formation enthalpies by 0.06 eV per atom and volumes by 1.6% on average. Its competing phases and elements may have used any of our builds. Put on one zero, their energies agreed within 0.13 meV per atom in nine of ten, but about one magnetic run in fifty ended in another state."}, "notes": ["A learned potential took the relaxation's first steps, and DFT finished it. No distortion of lower symmetry was looked for, except any that an order of spins or orbitals brings, so the crystal may be unstable against one.", "The hull is built from a list of measured and predicted phases of these elements, in the same method. Most of those were relaxed by a learned potential and then loosely by DFT, which in a few left the potential's cell as it was.", "In our tests the cohesive energies of 22 transition metals missed by 0.4 eV per atom on average, and a compound carries its elements' errors in proportion.", "The formation energy is relative to ω-Ti (lower in r²SCAN than its usual form), bcc V and orthorhombic S₈.", "Its gap is called direct or indirect in the zone of the magnetic cell, which is twice as large as the crystal's primitive cell and folds its bands.", "r²SCAN can choose the wrong magnetic order, or give one to a crystal that really has none."], "caution": "Some of these results are doubtful; see the notes after them.", "values": {"formation_energy_eV_per_atom": -1.429, "energy_above_hull_meV_per_atom": 39, "cohesive_energy_eV_per_atom": 5.07, "band_gap_eV": 0.18, "gap_is_direct": false, "least_direct_gap_eV": 0.23, "density_g_per_cm3": 3.66, "volume_Å3_per_atom": 17.71, "magnetic_order": "antiferromagnetic", "kind_of_order_is_decided_in_this_method": true, "net_moment_μB_per_formula_unit": 0.0, "dimensions_of_bonding": 3, "is_polar": false, "nearest_neighbours_Å": {"Ti–S": 2.42, "V–S": 2.44}, "neighbours": {"Ti": "6 S (3 at 2.42 and 3 at 2.44 Å) and 1 V at 2.91 Å [TiS₆ octahedron]", "V": "6 S (3 at 2.44 and 3 at 2.46 Å) and 1 Ti at 2.91 Å [VS₆ octahedron, angles 87 to 94°]", "S": "2 Ti at 2.42 and 2.44 Å and 2 V at 2.44 and 2.46 Å"}, "shortest_distances_of_other_pairs_Å": {"Ti–Ti": 3.49, "V–V": 3.5}, "lowest_mixture_of_other_formulas": [{"formula": "Ti4VS8", "space_group": "C2/m", "share_of_atoms": 0.65, "formation_energy_eV_per_atom": -1.557, "structure_is_by_analogy": true}, {"formula": "V3S4", "space_group": "C2/m", "share_of_atoms": 0.35, "formation_energy_eV_per_atom": -1.304, "structure_is_from": "the Materials Project"}], "energy_above_that_mixture_meV_per_atom": 39}, "structure": {"cell": {"a": 6.048, "c": 16.766}, "sites": [["Ti", "6c", 0, 0, 0.1651], ["V", "6c", 0, 0, 0.3384], ["S", "18f", 0.0039, 0.327, 0.7503]], "relaxed_in": "r²SCAN", "before_relaxation": {"source": "a calculated one from the Alexandria database", "space_group": "P-1", "cell": {"a": 5.937, "b": 5.942, "c": 6.537, "alpha": 63.27, "beta": 63.53, "gamma": 60.77}, "sites": [["Ti", "2i", 0.1696, 0.1586, 0.0064], ["V", "2i", 0.3429, 0.3463, 0.4961], ["S", "2i", 0.0744, 0.7466, 0.2588], ["S", "2i", 0.2489, 0.5841, 0.7507], ["S", "2i", 0.4185, 0.0789, 0.2583]]}}, "notes_on_the_results": {"notes": ["The crystal's relaxation began in space group P-1 with 10 atoms in the primitive cell, and ended within 0.03 Å of the higher symmetry of space group R-3.", "Through its 6 S, Ti shares a face with 1 V, edges with 3 Ti, and corners with 9 V. Through its 6 S, V shares a face with 1 Ti, edges with 3 V, and corners with 9 Ti.", "Another structure of this formula, one from Alexandria in space group P2_1/m, lies 14 meV per atom above the crystal.", "Calculated moments can open a gap as narrow as this crystal's in one that is really a metal, as r²SCAN's do in TaSe₂, though a real gap may also be wider."]}, "run_times": {"relaxation_and_ground_state": ["The learned potential PET-OMat, first guess at the structure, which DFT may not use (10 atoms): 12 s on 4 vCPUs (AMD EPYC).", "r²SCAN single point (10 atoms, 60 k-points, spin-polarised): 13 s on 4 vCPUs (AMD EPYC).", "r²SCAN single point, 20 runs (light settings): from 6 s (10 atoms, 210 k-points) to 17 s (20 atoms, 108 k-points, spin-polarised) on 16 vCPUs, summing to 4.3 min.", "r²SCAN relaxation, 5 runs (spin-polarised): from 17 s (20 atoms, 108 k-points, 2 steps) to 57 s (10 atoms, 294 k-points, 10 steps) on 16 vCPUs (AMD EPYC), summing to 2.5 min.", "r²SCAN single point with band energies, 3 runs (20 atoms, 108 k-points, spin-polarised): from 30 s (bands at 60 k-points) to 38 s (bands at 227 k-points) on 16 vCPUs (AMD EPYC), summing to 1.7 min.", "Together these used 2.3 vCPU-hours."]}}